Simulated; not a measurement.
{"formula": "Ag3NbCl2F6", "space_group": "C2/m", "property": "effective masses", "method": {"name": "r²SCAN without spin–orbit coupling or phonons, as the bare bands' conductivity masses, averaged over each edge's carriers at 300 K", "program": "The DFT code and BoltzTraP2 26.3.1"}, "notes": ["A carrier's mass is the harmonic mean over directions.", "The distance to the next band is the least at one k-point, among the states within 0.1 eV of the edge.", "A density-of-states mass gives the effective density of states at 300 K, and can lie under the conductivity mass where a band isn't parabolic.", "Values are capped at 50 mₑ. A heavier mass is only rough, and the interpolation's noise can make it far too light.", "Coordinates of k are in the reciprocal axes of the conventional cell.", "The remaining notes are on the crystal's structure and ground state.", "r²SCAN puts Cu's and Ag's filled d levels too high, so such a compound's gap is typically 1 to 2 eV too narrow, and can close."], "caution": "Some of these results are doubtful; see the notes after them.", "structure": {"cell": {"a": 13.576, "b": 7.018, "c": 4.622, "beta": 92.31}, "sites": [["Ag", "2a", 0, 0, 0], ["Ag", "4f", 0.25, 0.25, 0.5], ["Nb", "2d", 0, 0.5, 0.5], ["Cl", "4i", 0.1794, 0, 0.1818], ["F", "4i", 0.3871, 0, 0.7312], ["F", "8j", 0.0609, 0.3052, 0.7331]], "relaxed_in": "r²SCAN", "starting_structure": "a calculated one from the Alexandria database"}, "values": {"electron_mass_mₑ": 23, "electron_masses_by_direction_mₑ": {"at 2° from the normal to the ab plane": 11, "at 2° from a": "over 50", "along b": "over 50"}, "electron_density_of_states_mass_mₑ": 11, "effective_density_of_conduction_states_at_300_K_per_cm3": 9.4e+20, "conduction_bottom_at": "Γ", "distance_to_the_next_conduction_band_eV": 0.0, "hole_mass_mₑ": 1.7, "hole_masses_by_direction_mₑ": {"along b": 1.2, "at 32° from [101]": 1.6, "at 20° from [10−1]": 3.6}, "hole_density_of_states_mass_mₑ": 1.8, "effective_density_of_valence_states_at_300_K_per_cm3": 6.3e+19, "valence_top_at": "zone-boundary point k = (1, 0, −0.5)", "distance_to_the_next_valence_band_eV": 0.03}, "ground_state": {"method": "r²SCAN", "program": "dft", "energy_above_hull_meV_per_atom": 19, "magnetic_order": "none"}, "notes_on_the_results": {"notes": ["Electrons, whose edge lies at Γ: 10.9 mₑ at 2° from the normal to the ab plane, 51 at 2° from a and 52 along b, with a harmonic mean of 23.0. Their density-of-states mass, with all bands and valleys, is 11.2 mₑ. At the edge's own wavevector, the next band lies 0.15 eV higher. Among the states within 0.1 eV of the edge, that vertical distance falls to zero."], "on_the_method": {"known_error": "We have no test on bands as narrow as its electrons', whose masses depend strongly on the functional, and whose real carriers often hop as small polarons, while in our tests the holes' masses of nine semiconductors were 13% off HSE06's."}}, "run_times": {"this_property": ["r²SCAN single point with band energies (12 atoms, 48 k-points, bands at 70 k-points): 26 s on 4 vCPUs (Intel Xeon).", "r²SCAN single point with band energies, 4 runs (12 atoms, 48 k-points): from 13 s (bands at 287 k-points) to 22 s (bands at 320 k-points) on 16 vCPUs (Intel Xeon), summing to 68 s.", "BoltzTraP2, band interpolation and Boltzmann transport (12 atoms, 7 bands, 566 irreducible k-points): 6 s on 4 vCPUs (AMD EPYC).", "Together these used 20 vCPU-minutes."]}}